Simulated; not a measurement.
{"formula": "K3RuO3", "space_group": "Cmcm", "property": "effective masses", "method": {"name": "r²SCAN without spin–orbit coupling or phonons, as the bare bands' conductivity masses, averaged over each edge's carriers at 300 K", "program": "The DFT code and BoltzTraP2 26.3.1"}, "notes": ["A carrier's mass is the harmonic mean over directions.", "The distance to the next band is the least at one k-point, among the states within 0.1 eV of the edge.", "The moments are held in their order, which a real crystal may have lost at 300 K. Another order, even of nearly the same energy, can halve or double a heavy mass.", "Values are capped at 50 mₑ. A heavier mass is only rough, and the interpolation's noise can make it far too light.", "Coordinates of k are in the reciprocal axes of the conventional cell.", "The remaining notes are on the crystal's structure and ground state.", "r²SCAN can choose the wrong magnetic order, or give one to a crystal that really has none."], "caution": "Some of these results are doubtful; see the notes after them.", "structure": {"cell": {"a": 9.104, "b": 11.011, "c": 5.514}, "sites": [["K", "4c", 0, 0.1076, 0.25], ["K", "8g", 0.2064, 0.385, 0.25], ["Ru", "4c", 0, 0.6975, 0.25], ["O", "4c", 0, 0.8675, 0.25], ["O", "8g", 0.1827, 0.6329, 0.25]], "relaxed_in": "r²SCAN", "starting_structure": "a calculated one from the Alexandria database"}, "values": {"electron_mass_mₑ": 26, "electron_masses_by_direction_mₑ": {"along c": 13, "along a": 28, "along b": "over 50"}, "electron_density_of_states_mass_mₑ": 16, "effective_density_of_conduction_states_at_300_K_per_cm3": 1.7e+21, "conduction_bottom_at": "zone-boundary point k = (0, 0, 0.5)", "distance_to_the_next_conduction_band_of_its_spin_eV": 0.15, "hole_mass_mₑ": 18, "hole_masses_by_direction_mₑ": {"along c": 7.5, "along b": 34, "along a": "over 50"}, "hole_density_of_states_mass_mₑ": 12, "effective_density_of_valence_states_at_300_K_per_cm3": 1.1e+21, "valence_top_at": "Γ", "distance_to_the_next_valence_band_of_its_spin_eV": 0.32}, "ground_state": {"method": "r²SCAN", "program": "dft", "energy_above_hull_meV_per_atom": 6, "magnetic_order": "antiferromagnetic"}, "notes_on_the_results": {"notes": ["Electrons, whose edge lies at the zone-boundary point k = (0, 0, 0.5): 12.9 mₑ along c, 28.3 along a and 990 along b, with a harmonic mean of 26.4. Their density-of-states mass, with all bands and valleys, is 16.4 mₑ. At the edge's own wavevector, the next band of its spin lies 0.41 eV higher. Among the states within 0.1 eV of the edge, that vertical distance falls to about 0.15 eV.", "Holes, whose edge lies at Γ: 7.54 mₑ along c, 34.4 along b and 170 along a, with a harmonic mean of 17.9. Their density-of-states mass, with all bands and valleys, is 12.1 mₑ. At the edge's own wavevector, the next band of its spin lies 0.35 eV lower. Among the states within 0.1 eV of the edge, that vertical distance falls to about 0.32 eV.", "The gap of these bands, 1.01 eV, is well under HSE06's, 2.48, so their edges may be other states than the real ones, or have other shapes.", "The remaining notes are on the crystal's structure and ground state.", "Without a U, the gap in r²SCAN of a compound with moments on an open d shell can be several times too narrow.", "The ground state leaves out spin–orbit coupling, which is strong on Ru, and can change or remove the moments, and with them the order and any gap."], "on_the_method": {"known_error": "We have no test on magnets or on bands as narrow as its electrons' and holes', whose masses depend strongly on the functional, and whose real carriers often hop as small polarons."}}, "run_times": {"this_property": ["r²SCAN single point with band energies, 4 runs (14 atoms, 128 k-points, spin-polarised): from 26 s (bands at 45 k-points) to 73 s (bands at 320 k-points) on 16 vCPUs (AMD EPYC), summing to 3.4 min.", "BoltzTraP2, band interpolation and Boltzmann transport (14 atoms, 10 bands, 98 irreducible k-points): 5 s on 4 vCPUs (Intel Xeon).", "Together these used 54 vCPU-minutes."]}}